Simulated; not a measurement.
{"formula": "C20H23N3O6S2", "space_group": "P1", "property": "spin–orbit splittings at the band edges", "method": {"name": "r²SCAN with spin–orbit coupling", "program": "dft", "known_error": "In our tests on 11 semiconductors with no atom heavier than tellurium, r²SCAN's split-off energies were typically 5% under the measured ones (in Carrier and Wei, arXiv:cond-mat/0403409), while its gaps are usually too narrow, and its spin splittings have had only one test against measurement (Sakano et al., arXiv:1205.3005)."}, "notes": ["The bands, and so the gap, were made self-consistent with spin–orbit coupling, with no atom moved.", "Coordinates of k are in the reciprocal axes of the conventional cell."], "caution": "The crystal's structure or ground state is in some doubt; see the notes after the results.", "values": {"r²SCAN_gap_without_the_coupling_eV": 0.87, "r²SCAN_gap_with_the_coupling_eV": 0.87, "valence_top_at": "zone-boundary point k = (0.5, 0.5, −0.5)", "conduction_bottom_at": "Γ", "valence_spin_splitting_meV": 0, "valence_spin_splitting_coefficient_α_eV_Å": "under 0.05", "conduction_spin_splitting_meV": 0, "conduction_spin_splitting_coefficient_α_eV_Å": "under 0.05"}, "structure": {"cell": {"a": 7.448, "b": 7.794, "c": 9.884, "alpha": 105.81, "beta": 108.42, "gamma": 95.32}, "sites": [["C", "1a", 0, 0, 0], ["C", "1a", 0.0096, 0.4853, 0.6884], ["C", "1a", 0.1237, 0.0075, 0.2576], ["C", "1a", 0.1596, 0.0502, 0.1369], ["C", "1a", 0.1801, 0.5723, 0.3877], ["C", "1a", 0.2183, 0.5795, 0.1447], ["C", "1a", 0.3465, 0.1401, 0.1581], ["C", "1a", 0.4008, 0.1742, 0.0464], ["C", "1a", 0.5814, 0.2655, 0.0619], ["C", "1a", 0.6079, 0.7808, 0.0892], ["C", "1a", 0.6324, 0.3153, 0.5986], ["C", "1a", 0.635, 0.2944, 0.9458], ["C", "1a", 0.6783, 0.503, 0.636], ["C", "1a", 0.7777, 0.2131, 0.6046], ["C", "1a", 0.8222, 0.3894, 0.9913], ["C", "1a", 0.8246, 0.9141, 0.9881], ["C", "1a", 0.8685, 0.5902, 0.6811], ["C", "1a", 0.9187, 0.4384, 0.147], ["C", "1a", 0.9453, 0.9215, 0.2398], ["C", "1a", 0.9691, 0.2968, 0.6501], ["H", "1a", 0.01, 0.03, 0.9017], ["H", "1a", 0.084, 0.2204, 0.6549], ["H", "1a", 0.0785, 0.6287, 0.4386], ["H", "1a", 0.1509, 0.6631, 0.0779], ["H", "1a", 0.1678, 0.9544, 0.61], ["H", "1a", 0.2101, 0.4494, 0.4175], ["H", "1a", 0.2376, 0.0383, 0.3659], ["H", "1a", 0.2395, 0.4572, 0.0699], ["H", "1a", 0.313, 0.6733, 0.4324], ["H", "1a", 0.2995, 0.126, 0.9307], ["H", "1a", 0.3569, 0.6579, 0.2265], ["H", "1a", 0.3889, 0.9722, 0.6415], ["H", "1a", 0.4524, 0.1788, 0.2715], ["H", "1a", 0.4843, 0.2472, 0.5667], ["H", "1a", 0.4983, 0.8125, 0.0018], ["H", "1a", 0.5343, 0.2447, 0.8309], ["H", "1a", 0.5672, 0.5836, 0.6322], ["H", "1a", 0.5863, 0.8288, 0.1958], ["H", "1a", 0.6022, 0.6343, 0.0563], ["H", "1a", 0.7002, 0.8768, 0.8853], ["H", "1a", 0.8881, 0.4232, 0.9166], ["H", "1a", 0.9064, 0.7354, 0.7079], ["H", "1a", 0.9132, 0.8884, 0.3305], ["O", "1a", 0.2442, 0.7428, 0.7624], ["O", "1a", 0.2816, 0.0349, 0.6202], ["O", "1a", 0.336, 0.4859, 0.7549], ["O", "1a", 0.5552, 0.9189, 0.4068], ["O", "1a", 0.6473, 0.9364, 0.6695], ["O", "1a", 0.8856, 0.9024, 0.5474], ["N", "1a", 0.0994, 0.5319, 0.2258], ["N", "1a", 0.2103, 0.5774, 0.7386], ["N", "1a", 0.7972, 0.8746, 0.1062], ["S", "1a", 0.7114, 0.9719, 0.5523], ["S", "1a", 0.7727, 0.3629, 0.2348]], "relaxed_in": "r²SCAN+rVV10", "starting_structure": "a measured one from the Crystallography Open Database"}, "ground_state": {"method": "r²SCAN+rVV10", "program": "dft", "energy_above_hull_meV_per_atom": 264, "magnetic_order": "none"}, "notes_on_the_results": {"notes": ["Without the coupling, neither edge is a threefold level that lies clear of the other bands, so no split-off energy is given.", "Spins at the valence edge: the band's two branches lie within 1 meV of each other. Near the zone-boundary point k = (0.5, 0.5, −0.5) they have no splitting that is linear in k, or one with a coefficient under 0.05 eV Å.", "Spins at the conduction edge: the band's two branches lie within 1 meV of each other. Near Γ they have no splitting that is linear in k, or one with a coefficient under 0.05 eV Å.", "The remaining notes are on the crystal's structure and ground state.", "In our tests on crystals of molecules, so narrow a gap in r²SCAN+rVV10 was typically 25 to 40% narrower than HSE06's, which may itself be too narrow."]}, "run_times": {"this_property": ["r²SCAN single point, 2 runs (54 atoms): 13 s (3×3×3 k-mesh) and 28 s (84 k-points) on 16 vCPUs (AMD EPYC).", "r²SCAN single point with band energies, 2 runs (54 atoms, 48 k-points): 28 s (bands at 44 k-points) and 57 s (bands at 180 k-points) on 16 vCPUs (AMD EPYC).", "r²SCAN+SOC single point with band energies (54 atoms, 36 k-points, with a search for the band edges over many further k-points): 2.6 min on 16 vCPUs (AMD EPYC).", "Together these used 76 vCPU-minutes."]}}